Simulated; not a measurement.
{"series": "Cl in place of Al at the grain boundaries of RuAl (CsCl type)", "what_changes": "the boundary", "about": "These values are gathered from the members' own records, and the series may have further members that aren't given here. A pair of members is compared in the methods that have both. The methods disagree on it if two put it in opposite orders, each by more than any stated margin, and it's otherwise too close to tell if one is within that margin. Signs are counted likewise. A percentage is null where the mean size is within the margin. Agreement between methods doesn't show that they're right.", "quantities": [{"quantity": "segregation energy, in eV: the guest's lowest form at the boundary less its lowest in the bulk, so negative where it's bound", "methods_and_checks": ["r²SCAN relaxations, from a learned potential's search, with the other methods as single points on those structures, scaled to their own lattices. They're at 0 K, with one guest in a small periodic cell. A guest is kept to its named sort of site, in the bulk too, though it may prefer another. In our tests on 6 cases in conducting compounds, twice the area moved the lowest segregation energy by 0.03 eV on average (3% of the mean size, and at most 0.05 eV), and the change in the work of separation by 0.02 eV on average (2% of the mean size, and at most 0.03 eV). Harder searches on other potentials found a form over 0.05 eV lower, in the bulk or at the boundary, in 1 of 20 random cases, and on the faces in 1 of 20. The wider cells were of NiAl, RuAl and TiN, the searches were in those, ZrN and TaN, and neither had a silicide or an antisite. Too few measurements could be compared to pass or fail our segregation energies in conducting compounds. Against the only one, a loosely measured free energy in NiAl, r²SCAN bound the guest too strongly, by 438% of the measured size."], "members": [{"member": "Σ3 (112)[1-10] symmetric tilt boundary", "note": "In r²SCAN, at the boundary, the cell without the guest is magnetic, which may be an artefact.", "r²SCAN": -0.87, "PBEsol": -0.85, "RPBE": -0.93}, {"member": "Σ5 (210)[001] symmetric tilt boundary", "r²SCAN": -1.14, "PBEsol": -1.13, "RPBE": -1.2}, {"member": "Σ5 (310)[001] symmetric tilt boundary", "r²SCAN": -1.83, "PBEsol": -1.82, "RPBE": -1.86}, {"member": "Σ7 (321)[-111] symmetric tilt boundary", "r²SCAN": -1.09, "PBEsol": -0.91, "RPBE": -1.06}, {"member": "Σ3 (111)[1-10] symmetric tilt boundary", "r²SCAN": -1.01, "PBEsol": -0.96, "RPBE": -1.0}, {"member": "Σ9 (221)[1-10] symmetric tilt boundary", "r²SCAN": -1.19, "PBEsol": -0.87, "RPBE": -1.09}], "agreement": {"margin": 0.05, "all methods": {"on_each_member's_sign": {"agree": 6, "disagree": 0}, "on_each_pair's_order": {"agree": 9, "disagree": 1, "too_close_to_tell": 5}}, "PBEsol against r²SCAN": {"on_each_member's_sign": {"agree": 6, "disagree": 0}, "on_each_pair's_order": {"agree": 9, "disagree": 1, "too_close_to_tell": 5}, "mean_difference": 0.0983, "mean_absolute_difference_as_percent_of_the_mean_size": 8.3, "mean_absolute_difference_in_changes_between_members_as_percent_of_their_mean_size": 38.8}, "RPBE against r²SCAN": {"on_each_member's_sign": {"agree": 6, "disagree": 0}, "on_each_pair's_order": {"agree": 12, "disagree": 0, "too_close_to_tell": 3}, "mean_difference": -0.00167, "mean_absolute_difference_as_percent_of_the_mean_size": 4.1, "mean_absolute_difference_in_changes_between_members_as_percent_of_their_mean_size": 20.6}}}, {"quantity": "change in the ideal work of separation, in eV for each guest, when the boundary is parted into two free faces, with the guest in its lowest form on or just under either face", "methods_and_checks": ["r²SCAN relaxations, from a learned potential's search, with the other methods as single points on those structures, scaled to their own lattices. They're at 0 K, with one guest in a small periodic cell. A guest is kept to its named sort of site, in the bulk too, though it may prefer another. In our tests on 6 cases in conducting compounds, twice the area moved the lowest segregation energy by 0.03 eV on average (3% of the mean size, and at most 0.05 eV), and the change in the work of separation by 0.02 eV on average (2% of the mean size, and at most 0.03 eV). Harder searches on other potentials found a form over 0.05 eV lower, in the bulk or at the boundary, in 1 of 20 random cases, and on the faces in 1 of 20. The wider cells were of NiAl, RuAl and TiN, the searches were in those, ZrN and TaN, and neither had a silicide or an antisite. Too few measurements could be compared to pass or fail our changes to cohesion in conducting compounds. r²SCAN had the right sign for 0 of 2 guests that mechanical tests find to strengthen NiAl's boundaries, or for 2 of 2 with the guest left where the cut finds it. No other compound was checked."], "members": [{"member": "Σ3 (112)[1-10] symmetric tilt boundary", "note": "In r²SCAN, at the boundary, the cell without the guest is magnetic, which may be an artefact. In r²SCAN, on the faces, the cell without the guest is magnetic, which may be an artefact.", "r²SCAN": -3.71, "PBEsol": -2.99, "RPBE": -3.44}, {"member": "Σ5 (210)[001] symmetric tilt boundary", "note": "In r²SCAN, on the faces, the cell without the guest is magnetic, which may be an artefact.", "r²SCAN": -3.75, "PBEsol": -3.17, "RPBE": -3.65}, {"member": "Σ5 (310)[001] symmetric tilt boundary", "note": "In r²SCAN, PBEsol and RPBE, on the faces, the cell without the guest is magnetic, and the guest can change its moments.", "r²SCAN": -2.89, "PBEsol": -2.43, "RPBE": -2.91}, {"member": "Σ7 (321)[-111] symmetric tilt boundary", "note": "In r²SCAN, on the faces, the cell without the guest is magnetic, which may be an artefact.", "r²SCAN": -3.74, "PBEsol": -3.11, "RPBE": -3.59}, {"member": "Σ3 (111)[1-10] symmetric tilt boundary", "note": "In r²SCAN, PBEsol and RPBE, on the faces, the cell without the guest is magnetic, and the guest can change its moments. So its faces are metastable, and the value of a guest that disturbs them is unsure by up to about 0.8 eV. ", "r²SCAN": -4.12, "PBEsol": -3.33, "RPBE": -3.67}, {"member": "Σ9 (221)[1-10] symmetric tilt boundary", "note": "In r²SCAN, PBEsol and RPBE, on the faces, the cell without the guest is magnetic, and the guest can change its moments. So its faces are metastable, and the value of a guest that disturbs them is unsure by up to about 0.4 eV.", "r²SCAN": -3.94, "PBEsol": -3.64, "RPBE": -3.97}], "agreement": {"margin": 0.05, "all methods": {"on_each_member's_sign": {"agree": 6, "disagree": 0}, "on_each_pair's_order": {"agree": 10, "disagree": 1, "too_close_to_tell": 4}}, "PBEsol against r²SCAN": {"on_each_member's_sign": {"agree": 6, "disagree": 0}, "on_each_pair's_order": {"agree": 11, "disagree": 1, "too_close_to_tell": 3}, "mean_difference": 0.58, "mean_absolute_difference_as_percent_of_the_mean_size": 15.7, "mean_absolute_difference_in_changes_between_members_as_percent_of_their_mean_size": 47.9}, "RPBE against r²SCAN": {"on_each_member's_sign": {"agree": 6, "disagree": 0}, "on_each_pair's_order": {"agree": 10, "disagree": 1, "too_close_to_tell": 4}, "mean_difference": 0.153, "mean_absolute_difference_as_percent_of_the_mean_size": 4.6, "mean_absolute_difference_in_changes_between_members_as_percent_of_their_mean_size": 48.5}}}]}